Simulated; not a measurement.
{"formula": "ZnBeSe2", "space_group": "P3m1", "property": "lattice thermal conductivity", "of": {"temperature_K": 600}, "method": {"name": "the phonons' Boltzmann equation with three-phonon, four-phonon and isotope scattering, and wave-like tunnelling between branches, on forces from r²SCAN", "program": "The DFT code, phono3py 4.13 and FourPhonon 1.3, with our own scripts for the force constants", "known_error": "In our test of r²SCAN near 300 K on 44 crystals that are bonded in three dimensions, it lay typically 13% above single crystals' measured values and 50% above polycrystals', and one in ten was off by a factor of 2."}, "notes": ["Zn and Be are ordered here on sites with like surroundings, over which a real sample may mix them at random. The conductivity is the ordered model's. Scattering by disorder is left out, so the disordered alloy's may be several times lower, above all where it mixes unlike masses.", "The conductivity is a mean over directions, for the perfect lattice as it is at 0 K, whether or not that survives to this temperature.", "The force constants were fitted to the forces in 150 randomly displaced supercells, with Born charges found by perturbation theory with r²SCAN.", "The strongest bonds set the cubic forces' share, which says little of a loosely held atom.", "The carriers' medians are weighted by the heat that each mode carries, and that of the free path needn't be the product of the other two. These medians follow whichever modes still carry the heat, so more scattering can raise them.", "Branches are counted from the lowest at each wavevector.", "The phonons' mesh has 3,971 wavevectors, and a listed mode's share of the heat is that of all its equivalent wavevectors together. The modes nearest Γ also stand for the longer waves that the mesh misses, so their shares, and those of the lowest frequencies, depend on the mesh. The four-phonon rates are sampled at random, so the lifetime and share of a mode that is scattered mostly that way can be far off.", "Tunnelling between branches is in the conductivity, and is left out of the shares of the heat and of the medians.", "The grains' walls are taken to scatter every phonon. The values by axis within one grain include tunnelling.", "An element's sites are numbered in the order in which the structure lists them.", "Wavevectors q are in the reciprocal axes of the conventional cell.", "The remaining notes are on the crystal's structure and ground state.", "The gap in r²SCAN is typically 20 to 30% too narrow, by our tests."], "structure": {"cell": {"a": 3.819, "c": 6.321}, "sites": [["Zn", "1a", 0, 0, 0], ["Be", "1b", "1/3", "2/3", 0.496], ["Se", "1a", 0, 0, 0.3854], ["Se", "1b", "1/3", "2/3", 0.8489]], "relaxed_in": "r²SCAN", "starting_structure": "a calculated one from the Alexandria database"}, "values": {"conductivity_W_per_m_K": 9.8, "conductivity_by_axis_W_per_m_K": {"a": 11, "b": 11, "c": 8.1}, "isotopically_pure_conductivity_W_per_m_K": 10, "conductivity_in_100_nm_grains_W_per_m_K": 5.8, "conductivity_by_axis_within_one_100_nm_grain_W_per_m_K": {"a": 6.5, "b": 6.5, "c": 4.2}, "frequency_below_which_heat_is_carried_in_100_nm_grains_cm-1": {"50%": 80, "90%": 151}, "percent_of_heat_by_the_lowest_three_branches_in_100_nm_grains": 65, "lattice_thermal_diffusivity_mm2_per_s": 4.9, "isochoric_heat_capacity_MJ_per_m3_K": 2.01, "heat_carriers": {"median_free_path_nm": 48, "median_speed_km_per_s": 2.5, "median_lifetime_ps": 17, "percent_of_heat_capacity_that_carries_half_the_heat": 1.5}, "frequency_below_which_heat_is_carried_cm-1": {"50%": 57, "90%": 131}, "percent_of_heat_by_frequency_cm-1": {"0 to 20": 12, "20 to 40": 23, "40 to 60": 17, "60 to 80": 14, "80 to 100": 13, "100 to 120": 7, "120 to 140": 4, "140 to 160": 4, "over 160": 5}, "percent_of_heat_by_branch": {"1": 28, "2": 27, "3": 22, "4": 10, "5": 10, "6": 2, "7 to 12": 1}, "modes_that_carry_the_most_heat": [{"branch": 1, "at": "q = (1/19, 0, 0)", "equivalent_wavevectors": 6, "frequency_cm-1": 14, "speed_km_per_s": 2.7, "lifetime_ps": 410, "percent_of_heat": 4.4}, {"branch": 3, "at": "q = (1/19, 0, 0)", "equivalent_wavevectors": 6, "frequency_cm-1": 26, "speed_km_per_s": 4.9, "lifetime_ps": 110, "percent_of_heat": 4.0}, {"branch": 2, "at": "q = (1/19, 0, 0)", "equivalent_wavevectors": 6, "frequency_cm-1": 14, "speed_km_per_s": 2.6, "lifetime_ps": 210, "percent_of_heat": 2.2}, {"branch": 3, "at": "q = (0, 1/19, 1/11)", "equivalent_wavevectors": 6, "frequency_cm-1": 35, "speed_km_per_s": 4.8, "lifetime_ps": 63, "percent_of_heat": 1.9}, {"branch": 3, "at": "q = (1/19, 0, 1/11)", "equivalent_wavevectors": 6, "frequency_cm-1": 35, "speed_km_per_s": 4.9, "lifetime_ps": 61, "percent_of_heat": 1.9}, {"branch": 1, "at": "q = (0, 1/19, 1/11)", "equivalent_wavevectors": 6, "frequency_cm-1": 20, "speed_km_per_s": 2.6, "lifetime_ps": 180, "percent_of_heat": 1.6}, {"branch": 2, "at": "q = (0, 0, 1/11)", "equivalent_wavevectors": 2, "frequency_cm-1": 12, "speed_km_per_s": 2.5, "lifetime_ps": 490, "percent_of_heat": 1.6}, {"branch": 1, "at": "q = (0, 0, 1/11)", "equivalent_wavevectors": 2, "frequency_cm-1": 12, "speed_km_per_s": 2.5, "lifetime_ps": 490, "percent_of_heat": 1.6}], "heat_capacity_weighted_anharmonic_linewidth_percent_of_frequency": 2.0, "cubic_forces_at_classical_thermal_displacements_percent_of_harmonic": 26, "four_phonon_percent_of_heat_carrying_phonons_scattering": 18, "tunnelling_percent_of_conductivity": 1}, "ground_state": {"method": "r²SCAN", "program": "dft", "energy_above_hull_meV_per_atom": 48, "magnetic_order": "none"}, "notes_on_the_results": {"notes": ["The conductivity would be 27% higher without four-phonon scattering, and 3% lower in the relaxation-time approximation.", "Our own correction for the longest sound waves, which phono3py's mesh samples poorly, gives 10% of the conductivity.", "By the fitted force constants, the lowest optical mode at Γ is 76 cm⁻¹, moving the atoms mostly perpendicular to c, with 74% of its kinetic energy on Se (57% on Se1 and 17% on Se2) and 21% on Zn; and the lowest mode of the waves that double the cell, at A, is 49 cm⁻¹, moving the atoms mostly perpendicular to c, with 56% of its kinetic energy on Se (48% on Se2) and 43% on Zn. A mode can be low because its atoms are heavy, so these shares needn't show which atom is held most loosely.", "A separate calculation of its harmonic spectrum, by frozen waves, found no imaginary mode at its own wavevectors."]}, "run_times": {"this_property": ["Drawing of randomly displaced supercells: 1 s on 4 vCPUs (AMD EPYC).", "r²SCAN single point, 140 runs: from 6 s (16 atoms, 20 k-points) to 44 s (32 atoms, 12 k-points) on 4 vCPUs, summing to 33 min.", "r²SCAN single point, 14 runs: from 7 s (32 atoms, 18 k-points) to 37 s (28 atoms, 20 k-points) on 16 vCPUs, summing to 3.3 min.", "r²SCAN DFPT permittivity and Born charges with their ground state (4 atoms, 240 k-points, further k-points of its own for the field's response): 59 s on 4 vCPUs (Intel Xeon).", "phono3py and FourPhonon, phonon Boltzmann transport with three-phonon scattering and randomly sampled four-phonon processes, after a fit of force constants to given forces (4 atoms, 3,971 three-phonon q-points): 5.1 min on 16 vCPUs (Intel Xeon).", "Together these used 4.5 vCPU-hours."]}}